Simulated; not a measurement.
{"step": "SiH2I2* → SiH2I* + I*", "covered_by": "iPr-amd*, 2 in the cell, or 1.3 a nm²", "abbreviations": {"iPr-amd": "N,N'-diisopropylacetamidinate, C8H17N2"}, "face": "CoSi(100)", "about": "Part of a network of reactions for the thermal atomic layer deposition of CoSi on itself. The slab was cut from the crystal at rev-vdW-DF2's lattice (a = 4.419 Å), and is 7.5 Å thick, with its lowest 50% of atoms held and Co and Si outermost. In rev-vdW-DF2 it had the lowest surface energy, by only 1 to 3%, of 29 endings of 6 low-index faces that aren't polar, each in its smallest cell, at chemical potentials midway between those of the film's equilibria with its two neighbouring solids. In rev-vdW-DF2's tests of this slab with Cl, CO and an adatom, a finer k-mesh than the energies' moved an energy of adsorption by up to 0.008 eV (0.5%), a wider cell (where the site was the same) by 0.005 eV (0.3%), and more held layers by 0.01 eV (0.7%), where the percentages are of those energies' mean size. The clean slab has no moment in rev-vdW-DF2, but r²SCAN+rVV10 has a magnetic state that is 20 meV an atom lower, which isn't used.", "method": "Plane-wave PAW DFT in our DFT code. rev-vdW-DF2 made the structures and vibrations, from starts that learned potentials proposed, and r²SCAN+rVV10, optB88-vdW and RPBE are single points on those structures. optB88-vdW is close kin to rev-vdW-DF2, so their agreement shows little. RPBE has no dispersion, so it binds large fragments too weakly, to the slab and to each other. A star marks what is adsorbed. Energies are electronic, with no zero-point energy unless they say so. PET-MAD ran with D3 dispersion. The slab is Co64Si64, with its lowest 64 atoms held, in a cell of 1.56 nm² by 25 Å, with a dipole correction. Its k-mesh is 2×2 shifted for structures and 2×2 shifted for energies, which are extrapolated from a Gaussian smearing of 0.2 eV. Each energy had a search for lower electronic states. rev-vdW-DF2's also tested for a magnet, and the other methods have spin only where it found one. In a bond or a structure the slab's atoms are marked (s) and the layer's (l), and z is from the slab's highest atom under the layer alone. Atoms count as bonded within 1.22 times the sum of their covalent radii plus 0.1 Å, and hollows of different stacking aren't told apart. Wavenumbers are with the slab held still, so by the reduced mass the stretch of a bond to one of its atoms is too low, by up to about half where that atom is much the lighter. The layer is held still too, so the stretch of a heavy atom's bond to one of its light atoms can be several times too low. The layer's copies are spectators, and whatever the equation names is added to them. Every structure has that same count, which stay whole on the slab but are arranged anew, and its energy is taken against the layer alone, as its own search arranged it, which needn't be the lowest way. What is added can squeeze the spectators into the rest of a small cell, which can cost more than on a wide face at this coverage. Only a metal atom that is added, bare or in a complex, may bond to spectators, and not if one of its ligands is their like. Any other bond to one counts as another species, and so as another step. Whether such a layer would form, or last at a process's temperature, isn't tested here. Each reactant and product is at its lowest found, in a cell of its own with the whole layer. But SiH2I2* was sought by landing the free molecule, so a lower form may lie behind a barrier. A path may pass through such a form, and the values still count from the given one.", "the_layer_alone_in_rev-vdW-DF2": {"copies_by_their_bonds": {"N to 1 Co; N to 1 Si": 2}}, "search": "The learned potential PET-MAD began 18 scans and 40 guesses with the bonds half made, tried tops in 64 further arrangements of the spectators, and refined the lowest. DFT tried 3 of its lowest paths, and a lower one may exist. Moves between sites, of the spectators too, are taken to be faster than the step.", "known_errors": ["Against 15 barriers of small molecules on Ru, Rh, Ir and NiAl, derived from measurements (three are those of functionals that match molecular beams, one of them RPBE), the mean absolute error was 0.41 eV (46% of the mean size) in rev-vdW-DF2, 0.50 (55%) in r²SCAN+rVV10, 0.35 (39%) in optB88-vdW and 0.16 (18%) in RPBE. On average rev-vdW-DF2 put the 7 from the gas 0.56 eV (77%) too low, the 5 splittings on the surface 0.29 eV (31%) too low and the 3 recombinations 0.28 eV (22%) too high. In rev-vdW-DF2, 29 differences between them of over 0.2 eV (0.87 on average) were 58% off, and 86% had the right sign. So rev-vdW-DF2 missed our pass mark (0.2 eV and 25%, with differences under 50% off and 85% right in sign). RPBE met it. Trends between faces are barely tested. No measured case had a halogen, a precursor or a large ligand, or was on Mo or a silicide.", "That check is of clean faces. Among spectators only two values were checked, water's binding among O on Ru and CO's barrier to burning among O on Rh (with 0.44 of a layer, against the measured 0.5), and the mean absolute error was 0.18 eV (20% of the mean size) in rev-vdW-DF2, 0.33 (37%) in r²SCAN+rVV10, 0.18 (21%) in optB88-vdW and 0.27 (30%) in RPBE. These are too few for a pass.", "A lower arrangement may exist. A fragment that is no step's reactant has seldom had such a start.", "Of 161 random states and tops on covered faces, a search twice as long from another seed found one lower by over 0.1 eV for 29 (18%), by 1.12 eV at most, and only a higher one for 25. It found one for 1 of the 2 that had none.", "In 14 random cases with no spin in the narrower cells, VASP's r²SCAN+rVV10 gave the saddles' heights over their two ends within 0.008 eV of this program's on average (1.0% of their mean size), and 0.04 eV at worst."], "outcome": "The top is a saddle that was converged on DFT's forces, with a negative curvature along its mode. DFT relaxations from its two sides gave the structures before and after it. Those could stop at 0.05 eV/Å, so either may be a shelf and no true minimum.", "top_above_the_reactants_eV": {"covered": {"r²SCAN+rVV10": 0.72, "optB88-vdW": 0.58, "RPBE": 0.59}, "clean": {"rev-vdW-DF2": 0.1, "r²SCAN+rVV10": 0.14, "optB88-vdW": 0.09, "RPBE": 0.12}}, "top_above_the_free_molecule_eV": {"covered": {"optB88-vdW": -1.51, "RPBE": 0.38, "signs": "differ, but only by RPBE's"}, "clean": {"rev-vdW-DF2": -2.4, "r²SCAN+rVV10": -2.6, "optB88-vdW": -2.3, "RPBE": -1.1}}, "top_above_the_products_eV": {"covered": {"r²SCAN+rVV10": 1.87, "optB88-vdW": 1.51, "RPBE": 1.53}, "clean": {"rev-vdW-DF2": 0.57, "r²SCAN+rVV10": 0.72, "optB88-vdW": 0.49}}, "reaction_energy_eV": {"covered": {"rev-vdW-DF2": -1.04, "r²SCAN+rVV10": -1.15, "optB88-vdW": -0.93, "RPBE": -0.95, "range": "0.22 eV, 22% of their mean size (0.22 eV without RPBE)", "signs": "agree"}, "clean": {"rev-vdW-DF2": -0.47, "r²SCAN+rVV10": -0.58, "optB88-vdW": -0.39, "RPBE": -0.49}}, "rise_of_the_top_from_the_clean_face_eV": {"r²SCAN+rVV10": 0.93, "optB88-vdW": 0.78, "RPBE": 1.48, "signs": "agree"}, "entrance": "PET-MAD pressed the molecule through the layer onto the slab and lifted it off in several ways, and DFT relaxed only the highest point of the lowest one or two, with the height of its centre held and springs that keep its bonds from stretching far, which can raise it. A point whose layer then moved by over 0.8 Å is passed over, so the easiest way in may be lower. It lay 5.9 Å from the slab, and at -0.27 eV against the free molecule in rev-vdW-DF2. So no clear barrier over the gas was seen, but the potential may hide one further in. The layer moved by up to 0.3 Å in that relaxation, so a point further in may lie higher.", "rates": {"about": "By transition-state theory, at kT/h over the highest in free energy of the top and the two sides, with no tunnelling, diffusion or count of equivalent paths. Where two fragments meet, a constant is per site, and is to be multiplied by both coverages. The adsorbate's atoms vibrate harmonically on a rigid slab, with imaginary modes and those under 50 cm⁻¹ raised to that, which understates the entropy of what is loosely bound. They leave out the layer's own vibrations and the entropy of its arrangements.", "°C": [200, 300, 400], "forward": {"rev-vdW-DF2_zero_point_change_to_the_top_eV": -0.02, "rev-vdW-DF2_prefactor_over_the_top_at_300_°C_per_s": "7.7e+12", "log10_rate_constant_per_s": {"rev-vdW-DF2": [6.5, 7.6, 8.4], "r²SCAN+rVV10": [5.3, 6.7, 7.6], "optB88-vdW": [6.9, 8.0, 8.7], "RPBE": [6.8, 7.9, 8.7], "range": [1.6, 1.3, 1.1], "range_without_RPBE": [1.6, 1.3, 1.1]}}, "backward": {"rev-vdW-DF2_zero_point_change_to_the_top_eV": 0.0, "rev-vdW-DF2_prefactor_over_the_top_at_300_°C_per_s": "4.0e+12", "log10_rate_constant_per_s": {"rev-vdW-DF2": [-5.0, -1.9, 0.3], "r²SCAN+rVV10": [-7.3, -3.8, -1.3], "optB88-vdW": [-3.4, -0.6, 1.4], "RPBE": [-3.7, -0.8, 1.2], "range": [3.9, 3.2, 2.7], "range_without_RPBE": [3.9, 3.2, 2.7]}}, "from_the_gas": {"about": "Of an ideal gas that is trapped at every collision, and then either leaves or takes this step, on 15 sites a nm². It assumes a free way to where the path begins, which may be a ready hole in the layer, so the real chance may be orders of magnitude lower.", "collisions_per_site_and_s_at_10_Pa": [4800.0, 4400.0, 4000.0], "log10_chance_per_collision_if_the_way_in_is_free": {"rev-vdW-DF2": [0.0, 0.0, 0.0], "r²SCAN+rVV10": [0.0, 0.0, 0.0], "optB88-vdW": [0.0, 0.0, 0.0], "RPBE": [-9.1, -8.3, -7.7], "range": [9.1, 8.3, 7.7], "range_without_RPBE": [0.0, 0.0, 0.0]}}}, "in_rev-vdW-DF2": {"apart": {"SiH2I2*": "Si to 1 Co; H to 1 Co; I to 1 Co", "I*": "I to 1 Co and 1 Si", "SiH2I*": "Si to 2 Co and 2 Si; H to 1 Co; I to 1 Co"}, "along_the_path": {"before": {"eV_against_the_top_on_the_structures_mesh": -0.59, "parting_Si2–I5_Å": 2.68, "bonded": "Si to 1 Co; H to 1 Co; I to 1 Co"}, "top": {"eV_against_the_top_on_the_structures_mesh": 0.0, "parting_Si2–I5_Å": 3.36, "bonded": "Si to 1 Co and 1 Si; H to 1 Co; I to 1 Co"}, "after": {"eV_against_the_top_on_the_structures_mesh": -0.52, "parting_Si2–I5_Å": 5.18, "bonded": "Si to 1 Co and 1 Si; H to 1 Co; I to 1 Co and 1 Si"}}, "at_the_top": {"bonds_to_the_slab_Å": {"Si2–Co(s)": [2.26], "Si2–Si(s)": [2.61], "H3–Co(s)": [1.59], "I5–Co(s)": [2.51]}, "own_bonds_Å": {"I1–Si2": 2.6, "Si2–H3": 1.67, "Si2–H4": 1.5}, "bader_charge_e": -0.48, "bader_charges_e": {"I1": -0.47, "Si2": 1.39, "H3": -0.45, "H4": -0.62, "I5": -0.31}, "work_function_eV": {"the_layer_alone": 3.44, "with_it": 4.04}, "wavenumbers_cm-1": "113i 33 53 57 73 110 134 154 311 364 536 746 1174 1605 2052", "to_the_nearest_spectators_Å": ["I1–H(l) 2.83", "I5–H(l) 3.07"], "structure_Å": "I1 0.00 0.00 4.23; Si2 -0.80 1.07 2.00; H3 0.70 1.34 1.31; H4 -0.97 2.43 2.60; I5 -2.31 -1.93 2.22; Si(s) -2.16 1.84 -0.09; Co(s) 0.09 0.82 -0.07; Co(s) -3.06 -2.31 -0.14; H(l) 1.93 1.81 3.21; H(l) -4.60 -3.67 3.28"}}, "notes": ["Some of the clean face's values are from a cell of another width."], "doubts": ["Some of these results are doubtful; see the notes after them."], "notes_on_the_results": {"doubts": ["In rev-vdW-DF2 1 of 4 starts of SiH2I2* on the clean face didn't stay as they were. The lowest of those became SiHI2* + H*, 0.06 eV below the given state, which may be short-lived.", "On PET-MAD 35 of 112 starts of SiH2I2* on the clean face broke up, so it may split as it lands. Its state is only the lowest that stayed whole."]}, "run_times": ["a search for a fragment's layers with the learned potential PET-MAD (236 atoms): 4,004 s on 16 vCPUs (AMD EPYC).", "anneals by molecular dynamics, and relaxations with a learned potential, and not DFT (182 atoms): 47 s on one shared H100.", "relaxations with a learned potential, and not DFT (182 atoms): 3 s on one shared H100.", "rev-vdW-DF2 relaxation of a slab in our DFT code, 4 runs (182 atoms): 355 to 525 s each on 16 vCPUs (AMD EPYC).", "rev-vdW-DF2 single point on a slab in our DFT code, with a search for lower electronic states, 3 runs (182 to 187 atoms): 168 to 3,257 s each on 16 vCPUs (AMD EPYC, Intel Xeon).", "a search for a fragment's poses with the learned potential PET-MAD (133 atoms): 1,487 s on 16 vCPUs (AMD EPYC).", "a search for a step's saddles with the learned potential PET-MAD, 2 runs (133 to 187 atoms): 746 to 2,994 s each on 16 vCPUs (AMD EPYC, Intel Xeon).", "a search for a fragment's poses among spectators with the learned potential PET-MAD (187 atoms): 2,267 s on 16 vCPUs (Intel Xeon).", "rev-vdW-DF2 search for a saddle and its ends in our DFT code, with the learned potential PET-MAD choosing the steps (187 atoms): 1,497 s on 16 vCPUs (AMD EPYC).", "r²SCAN+rVV10 single point on a slab in our DFT code, with a search for lower electronic states, 2 runs (182 to 187 atoms): 472 to 525 s each on 16 vCPUs (AMD EPYC, Intel Xeon).", "optB88-vdW single point on a slab in our DFT code, with a search for lower electronic states, 2 runs (182 to 187 atoms): 71 to 104 s each on 16 vCPUs (AMD EPYC, Intel Xeon).", "RPBE single point on a slab in our DFT code, with a search for lower electronic states, 2 runs (182 to 187 atoms): 44 to 189 s each on 16 vCPUs (AMD EPYC, Intel Xeon).", "rev-vdW-DF2 force constants of an adsorbate by finite differences in our DFT code (187 atoms): 1,160 s on 16 vCPUs (AMD EPYC)."]}